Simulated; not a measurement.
{"formula": "CaRh5As2", "space_group": "Immm", "property": "orbital make-up of the electronic states", "method": {"name": "r²SCAN, with Löwdin's projections of the states", "program": "our DFT code", "known_error": "In our tests on 61 crystals, our DFT code and VASP agreed within 0.05 eV on a centre and 1 point on a share nine times in ten, but another choice of orbitals often changes a share by 10 to 60% of itself, and typically moves a centre by 0.1 eV, or by 0.3 for an early metal's d and 0.7 for a metal's p."}, "notes": ["Our DFT code projects the states on free atoms' orbitals, made orthogonal by Löwdin's method, and our own script averages over energy, so counts and shares are approximate.", "A shell's centre is the mean energy of the middle 80% of its filled states, over all its element's atoms, and its marks are the means around their 10% and 90% points. Its count includes its share of the bonds, so a formally empty shell has one too.", "Energies are from the Fermi level, and states are counted down to −12 eV, or −17 for As 4s and As 4p. A shell may have gaps between its marks, so its centre is a mean and needn't be a level. Weight in a distant band can pull a mark far out, and the centre too.", "Densities of states are of both spins, and are converged to about 5%, except beside narrow peaks and in dips. Those at the Fermi level are averaged over about 0.1 eV, so beside a steep edge they take in its tail.", "The rest of the states lies in shells that aren't named, such as most elements' outer s, or in no orbital, as between the atoms. Most metals' empty p shells aren't projected on, so their neighbours' counts and shares take in part of that weight.", "The empty d shell of Ca is projected on for the shares, and not for the counts.", "The d shell of Ca is wide enough to take in part of the neighbours' states, so its weight at the Fermi level can be too high."], "structure": {"cell": {"a": 3.906, "b": 6.986, "c": 9.576}, "sites": [["Ca", "2a", 0, 0, 0], ["Rh", "2d", 0.5, 0, 0.5], ["Rh", "8l", 0, 0.195, 0.3528], ["As", "4j", 0.5, 0, 0.253]], "relaxed_in": "r²SCAN", "starting_structure": "a calculated one from the Alexandria database"}, "values": {"filled_shells": {"Rh 4d": {"electrons_per_atom": 8.3, "centre_eV": -2.44, "lower_mark_eV": -4.9, "upper_mark_eV": -0.6}, "As 4s": {"electrons_per_atom": 1.6, "centre_eV": -12.38, "lower_mark_eV": -13.0, "upper_mark_eV": -6.7}, "As 4p": {"electrons_per_atom": 3.4, "centre_eV": -4.99, "lower_mark_eV": -6.3, "upper_mark_eV": -1.8}}, "states_at_the_fermi_level_per_eV_per_atom": 0.57, "mean_states_per_eV_per_atom_in_ranges_from_the_fermi_level": {"−1.5 to 0 eV": 1.19, "−0.3 to 0 eV": 0.73, "0 to 0.3 eV": 0.54, "0 to 1.5 eV": 0.48}, "shares_at_the_fermi_level_percent": {"Rh 4d": 76, "As 4p": 10, "Ca 3d": 4, "As 4s": 2, "the rest": 8}, "states_at_the_fermi_level_per_eV_per_atom_of_its_element": {"Ca 3d": 0.17, "Rh 4d": 0.69, "As 4s": 0.056, "As 4p": 0.23}}, "ground_state": {"method": "r²SCAN", "program": "our DFT code", "energy_above_hull_meV_per_atom": 65, "magnetic_order": "none"}, "notes_on_the_results": {"notes": ["Within 1.5 eV of the Fermi level the density of states, per eV and atom and averaged over about 0.1 eV, is highest (1.50) at −1.05 eV. Within 1.5 eV of the Fermi level it is lowest (0.35) at +0.95 eV."]}, "run_times": {"this_property": ["Our DFT code, r²SCAN single point with density of states, 2 runs (8 atoms, 10×10×10 k-mesh, 19×19×19 k-mesh for the density of states): 40 to 54 s each on 16 vCPUs (AMD EPYC).", "Of these, the runs added for the analysis of the shells (methods run: r²SCAN) used 11 vCPU-minutes.", "Of these, the runs added for the analysis of the Fermi level (methods run: r²SCAN) used 14 vCPU-minutes.", "A calculation may also rest on runs that weren't added for it."]}}